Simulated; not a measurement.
{"property": "XPS core-level shifts at a defect", "host": "β-Ga₂O₃", "formula": "Ga2O3", "space_group": "C2/m", "defect": "In on a site of Ga next to a vacancy of Ga", "symbol": "In_Ga–v_Ga(-3)", "charge": -3, "series": ["Core-level shifts of In in β-Ga₂O₃", "Core-level shifts of the host's atoms around a guest on a site of Ga next to a vacancy of Ga in β-Ga₂O₃"], "method": "Every value is calculated by DFT, and not measured, in the plane-wave PAW program VASP 6.6.1. The cell has 170 sites, on a lattice from r²SCAN in our DFT code, with one mean-value k-point, a cutoff of 410 eV, a finer grid for the density than usual and the PAW files Ga_d_GW, In_d and O. The start is the lowest state of this charge in an earlier search of many sites, shapes and spins, in r²SCAN and HSE06. Its relaxation is in the meta-GGA r²SCAN, as a closed shell. That state's bonds, charges and core levels are used to choose at most three atoms, within 5.5 Å of the defect. On that structure, r²SCAN, the screened hybrid HSE06 and the GGA PBEsol give each one's binding energy as the difference of two total energies (ΔSCF), without and with a whole core hole. Its electron leaves the cell, the valence electrons relax, and the atoms and the other core electrons are held. The hole has no spin, and there is no spin–orbit coupling. Such an energy holds a constant of the PAW file, so only its shift is given, from a reference in the same supercell. Our own code aligns each cell with the perfect one by its far atoms' core levels, and takes out the potential of a charged defect's images, as Kumagai and Oba's point charges (Phys. Rev. B 89, 195205) in the crystal's calculated static permittivity. Bader charges are from critic2, with the smooth valence density summed in the whole density's basins, so they can differ from all-electron ones. The warm-ups start from neutral atoms' density, which in a charged cell draws a harmless warning from VASP's mixer (BRMIX).", "definitions": "A positive shift is to a higher binding energy. It's that between two peaks of one sample, with one Fermi level, in the limit of few defects. A defect that moves the Fermi level also moves all the peaks together, which isn't counted. A charged defect's own potential is counted, with no screening by free carriers or by a nearby defect of the other sign. The initial-state part is from the Kohn–Sham core level in the ground state, and the screening part is the rest, which is negative where the electrons screen the hole better than at the reference. The final state is the one that an SCF with a closed shell reached, and there are no satellites, widths or intensities. Few atoms lie beside a dilute defect, so a shift doesn't show that its peak could be seen. A small v is a vacancy.", "lab_check": "This method missed its lab check, whose mark was a mean miss of 25%. On 36 shifts of a host's atom with one or two known bonds changed, r²SCAN's mean miss was 0.63 eV, or 56% of the measured shifts' mean size (59% in HSE06 and 52% in PBEsol). Of the 34 that were measured at 0.3 eV or more, it gave 33 the right sign and 1 almost no shift, but it gave the smaller shift of Si–H in silicon the wrong sign. All are lines of O, C, Si, Ge or As, so no metal's line was checked, and none was measured at a lone defect in a bulk crystal. They are of the same bond at a surface, at an interface or in a film, where its strain, screening and charge differ. Our shift was too large in 13 of the 14 where our defect was charged (mostly O–H), and too small in 15 of the 22 where it was neutral. On 6 shifts between two forms of a guest, mostly in heavily doped or implanted samples, r²SCAN's mean miss was 2.55 eV (89%), with every sign right. Most of that miss is from two shifts in SiO₂ between forms of opposite charge, which it made about 2.5 times too large.", "known_error": "In our tests in r²SCAN, a cell about twice as large moved 35 shifts at 16 charged defects by a mean 0.02 eV (1.5% of their mean size) and at most 0.08, and 12 shifts at 6 neutral ones by a mean 0.04 eV (6%) and at most 0.15, at a deep defect in silicon. A cutoff of 600 eV with harder PAW files for the light elements moved 20 shifts by a mean 0.01 eV (0.7%). Like atoms' core levels in the perfect cells differ by up to 0.04 eV, and mostly by under 0.01, so a shift of under 0.1 eV means little. Searching 61 defects again, with three times the random moves, found a lower state at 7 of their 183 stable charges (4%).", "lines": [{"line": "In 3d", "atom": "In3", "which": "the defect's own In", "neighbours_in_r²SCAN": "6 O at 2.08 to 2.24 Å", "Bader_charge_in_r²SCAN_e": 1.98, "against": "the line of In_Ga(0) in the same crystal", "shift_eV": {"r²SCAN": -0.65, "HSE06": -0.65, "PBEsol": -0.65}, "agreement_between_methods": "The three methods agree on the sign. They span 0.00 eV, or 0% of their mean size.", "parts_in_r²SCAN_eV": {"initial_state": -0.65, "screening": 0.0}, "alignment_and_images_included_in_r²SCAN_eV": -0.89, "reference_sites_in_r²SCAN": [{"neighbours": "6 O at 2.07 to 2.20 Å", "Bader_charge_e": 1.97}]}, {"line": "Ga 2p", "atom": "Ga1", "which": "part of the defect itself, on no site of Ga's own or sharing one", "neighbours_in_r²SCAN": "6 O at 1.89 to 2.17 Å", "Bader_charge_in_r²SCAN_e": 1.96, "against": "the mean line of Ga's sites in the perfect crystal", "shift_eV": {"r²SCAN": -1.41, "HSE06": -1.44, "PBEsol": -1.41}, "agreement_between_methods": "The three methods agree on the sign. They span 0.03 eV, or 2% of their mean size.", "parts_in_r²SCAN_eV": {"initial_state": -1.42, "screening": 0.01}, "alignment_and_images_included_in_r²SCAN_eV": -0.86, "reference_sites_in_r²SCAN": [{"share": 0.5, "neighbours": "4 O at 1.84 to 1.87 Å", "Bader_charge_e": 1.91, "shift_from_the_mean_eV": 0.04}, {"share": 0.5, "neighbours": "6 O at 1.94 to 2.08 Å", "Bader_charge_e": 2.0, "shift_from_the_mean_eV": -0.04}]}, {"line": "O 1s", "atom": "O14", "which": "the O whose bonds the defect changes most, or one of several such, which is on or near a site of its own, 1.9 Å from the nearest part of the defect", "neighbours_in_r²SCAN": "3 Ga at 1.98 to 2.02 Å and 1 In at 2.11 Å", "Bader_charge_in_r²SCAN_e": -1.32, "against": "the line of O on the same kind of site in the perfect crystal", "shift_eV": {"r²SCAN": -1.5, "HSE06": -1.51, "PBEsol": -1.46}, "shift_from_the_mean_line_of_all_its_sites_eV": {"r²SCAN": -1.39, "HSE06": -1.41, "PBEsol": -1.35}, "agreement_between_methods": "The three methods agree on the sign. They span 0.05 eV, or 3% of their mean size.", "parts_in_r²SCAN_eV": {"initial_state": -1.51, "screening": 0.01}, "alignment_and_images_included_in_r²SCAN_eV": -0.85, "reference_sites_in_r²SCAN": [{"is_this_atom's": true, "share": 0.33, "neighbours": "4 Ga at 1.87 to 2.08 Å", "Bader_charge_e": -1.31, "shift_from_the_mean_eV": 0.1}, {"share": 0.33, "neighbours": "3 Ga at 1.84 to 1.94 Å", "Bader_charge_e": -1.3, "shift_from_the_mean_eV": 0.12}, {"share": 0.33, "neighbours": "3 Ga at 1.84 to 1.94 Å", "Bader_charge_e": -1.3, "shift_from_the_mean_eV": -0.22}]}], "structure_in_r²SCAN": {"shape": "One Ga lies between the sites, with 6 O at 1.89 to 2.17 Å. One Ga lies between the sites, with 6 O at 1.92 to 2.08 Å. One In lies on a 6-fold site of Ga, with 6 O at 2.08 to 2.24 Å. A 4-fold site of Ga is empty, 2.02 Å from the Ga, 1.95 Å from the Ga and 3.12 Å from the In. A 4-fold site of Ga is empty, 1.61 Å from the Ga, 4.59 Å from the Ga and 6.52 Å from the In. A 4-fold site of Ga is empty, 4.67 Å from the Ga, 1.66 Å from the Ga and 5.27 Å from the In. The empty site of Ga is of kind 1 of 2, which has 4 O at 1.84 to 1.87 Å in the perfect crystal. The empty site of Ga is of kind 1 of 2, which has 4 O at 1.84 to 1.87 Å in the perfect crystal. The empty site of Ga is of kind 1 of 2, which has 4 O at 1.84 to 1.87 Å in the perfect crystal. The site of Ga that holds In is of kind 2 of 2, which has 6 O at 1.94 to 2.08 Å in the perfect crystal.", "largest_force_eV_per_Å": 0.03, "nearest_and_most_shifted_atoms": {"columns": "atom, x, y and z (Å from the defect's middle), Bader charge (e), and initial-state shift (eV; Ga 2p, In 3d and O 1s) from its own site in the perfect crystal, or for one of the defect's own atoms from its reference", "rows": ["Ga1 0.945 0.012 -1.674 +1.96 -1.42", "Ga2 0.198 -0.011 1.463 +2.00 -1.14", "In3 -3.639 0.001 0.207 +1.98 -0.65", "O4 0.508 -1.362 -0.050 -1.32 -0.81", "O5 0.510 1.370 -0.058 -1.32 -0.82", "O6 2.676 0.003 -0.926 -1.29 -1.44", "O7 -0.205 1.475 2.607 -1.30 -1.28", "O8 1.134 -1.474 -2.874 -1.30 -1.46", "O9 -0.198 -1.502 2.612 -1.30 -1.31", "O10 1.135 1.499 -2.886 -1.30 -1.41", "O11 -0.928 0.011 -2.169 -1.30 -1.54", "O12 2.155 0.004 1.613 -1.33 -1.40", "O13 1.410 -0.032 4.818 -1.27 -2.45", "O14 -1.763 -0.007 1.176 -1.32 -1.51", "O15 3.633 0.000 -4.064 -1.27 -2.11", "O16 -3.382 -1.685 -0.978 -1.29 -0.81"]}, "references": {"In_Ga(0)": "One In lies on a 6-fold site of Ga, with 6 O at 2.07 to 2.20 Å. The site of Ga that holds In is of kind 2 of 2, which has 6 O at 1.94 to 2.07 Å in the perfect crystal."}, "primitive_cell_Å": ["0.0000 3.0398 0.0000", "-1.3888 0.0000 5.6410", "6.1283 -1.5199 0.0022"], "supercell_matrix": [[-2, -2, -1], [-4, 1, 0], [1, -1, -2]], "nearest_image_Å": 12.6}, "run_times": ["r²SCAN relaxation in VASP, with core levels and a triplet's single point, 2 runs (169 to 170 atoms): 1,558 to 1,953 s each on 16 vCPUs (AMD EPYC, Intel Xeon).", "r²SCAN relaxation of the perfect cell in VASP, with core levels (170 atoms): 1,010 s on 16 vCPUs (AMD EPYC).", "r²SCAN single point in VASP, and its Bader charges in critic2, 3 runs (169 to 170 atoms): 614 to 680 s each on 16 vCPUs (AMD EPYC).", "r²SCAN single points without a core hole and with each, in VASP, from a semilocal warm-up, 4 runs (169 to 170 atoms): 1,236 to 2,180 s each on 16 vCPUs (AMD EPYC, Intel Xeon).", "HSE06 single point without a core hole, in VASP, from a semilocal warm-up, 3 runs (169 to 170 atoms): 2,034 to 2,979 s each on 16 vCPUs (AMD EPYC).", "HSE06 single point with a core hole, in VASP, from a semilocal warm-up, 9 runs (169 to 170 atoms): 2,048 to 4,052 s each on 16 vCPUs (AMD EPYC, Intel Xeon).", "PBEsol single points without a core hole and with each, in VASP, from a semilocal warm-up, 4 runs (169 to 170 atoms): 679 to 1,428 s each on 16 vCPUs (AMD EPYC).", "PBEsol single point without a core hole, in VASP, from a semilocal warm-up (170 atoms): 371 s on 16 vCPUs (AMD EPYC)."]}